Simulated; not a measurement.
{"title": "First ligand exchange, on β-Si₃N₄(0001) with 6.0 NH₂ and 6.0 NH per nm²: ZnEt₂ binds at N–H and loses Et as C₂H₆", "sort": "first ligand exchange", "process": "Steps of this sort occur in a precursor's half-cycle of atomic layer deposition. These molecules and this surface are one of many combinations that were calculated for comparison, and need not be a working process.", "equation": "N–H* + ZnEt₂ → N–ZnEt* + C₂H₆", "notation": "A star marks what is bound to the surface. Et is ethyl.", "surface": "β-Si₃N₄(0001) with 6.0 NH₂ and 6.0 NH per nm²", "molecules": ["ZnEt₂, diethylzinc (DEZ)", "C₂H₆, ethane"], "series": [{"series": "on several surfaces: ZnEt₂ binds at X–H and loses Et as C₂H₆", "what_changes": "the surface", "here": "β-Si₃N₄(0001) with 6.0 NH₂ and 6.0 NH per nm²"}, {"series": "on β-Si₃N₄(0001) with 6.0 NH₂ and 6.0 NH per nm²: ZnL₂ binds at N–H and loses L as HL", "what_changes": "the ligand L", "here": "Et"}, {"series": "on β-Si₃N₄(0001) with 6.0 NH₂ and 6.0 NH per nm²: ZnEt₂ loses one Et after another, the first as it arrives from the gas", "what_changes": "the number of ligands already lost", "here": 0}], "method": {"slab": "The slab was cut from the bulk crystal, with five atomic planes. Its lowest layers are held at the bulk's places, and their cut bonds are capped with H. Its top was annealed with the learned potential PET-MAD-S 1.6, and r²SCAN+rVV10 then chose among several forms. The cell has r²SCAN+rVV10's own lattice constants. The crystal's own narrow channels run straight through the slab, to its held back. For this record DFT relaxed all but the 60 held atoms of the slab's 159 (Si₄₅N₆₉H₄₅), in a periodic cell of 13.16 by 13.16 Å at 120° (1.50 nm²) that is 27.5 Å high.", "dft": "Plane-wave PAW DFT in our DFT code, with a cutoff of 510 eV (around which the plane waves fade out), the Γ point alone, Gaussian smearing of 0.01 eV and a dipole correction. Each gas is one molecule in a box, at the same cutoff. Structures were converged on r²SCAN+rVV10's own forces, to 0.03 eV/Å unless a doubt says otherwise, by our optimiser, in which a learned potential only chooses the next point. Each energy is then a single point with a search for lower electronic states, magnetic ones included. The values in HSE06-D3(BJ), rev-vdW-DF2, RPBE and ωB97M-V are such single points on r²SCAN+rVV10's structures, and not those methods' own minima or saddles. RPBE has no dispersion term, so can put a state that dispersion binds, as it does a large adsorbed molecule, far too high.", "search": "Paths were searched with the potential PET-MAD (PET-MAD-S 1.6, learned from r²SCAN without spin), with D3(BJ) added. From 18 choices of reacting atoms it relaxed 269 poses with the bonds half made, tried to climb from 33 of them to saddles, and drove the bonds from 20 other starts, and found 50 paths, repeats included. The choices were of these sorts: at an NH₂ bonded to one Si, with that group's own hydrogen; at an NH bonded to two Si, with that group's own hydrogen; at an NH₂ bonded to one Si, with the proton of a neighbour, an NH bonded to two Si; at an NH bonded to two Si, with the proton of a neighbour, an NH₂ bonded to one Si; at an NH bonded to two Si, with that group's own hydrogen, from a start that also touches an NH₂ bonded to one Si; at an NH₂ bonded to one Si, with that group's own hydrogen, from a start that also touches an NH bonded to two Si; at an NH₂ bonded to one Si, with that group's own hydrogen, from a start that also touches an NH₂ bonded to one Si. A second learned potential made 192 further searches for saddles and relaxed 200 poses of the adsorbed gas. 9 of the lowest paths were then tried in DFT. The record gives one that runs downhill from the gas if there is one, and otherwise the lowest, preferring those without side reactions. Each saddle has a negative curvature in DFT, and was followed down on both sides. A lower path, or another reaction altogether, may exist. Any barrier between the gas and the path's start wasn't searched for in DFT.", "clusters": "A value “on a cluster” is the slab's in ωB97M-V, plus the named method's less ωB97M-V's on C4H19N3Si2Zn, which is cut from each structure around the reacting atoms, with H on its 5 cut bonds. A gas is its own cluster. Those runs are our DFT code's, all-electron and scalar-relativistic, with the functionals in x2c-TZVPPall with added diffuse functions, and with no counterpoise correction. CCSD(T) is on restricted Hartree–Fock orbitals, with a frozen core and frozen natural orbitals, in x2c-TZVPPall, and MP2 adds the step to x2c-QZVPPall with diffuse functions, without extrapolating. Whatever the cluster leaves out, such as most of a molecule's binding by dispersion, stays the hybrid's. As a test of the cut, the change from r²SCAN+rVV10 to ωB97M-V in the barrier differs by 0.01 eV between cluster and slab, or 0% of that value.", "zero_point_terms": "They are harmonic, from the vibrations of 19 atoms at and around the reacting bonds, with all the others held. Each is for r²SCAN+rVV10's own states, and needn't suit a method whose value is between others.", "warnings": "The optimiser's points go through the program's interface for dynamics, which can warn of a trajectory's energy whenever the search jumps to an unrelated structure. A real change of electronic state at a given structure shows against its single point, and is then listed as a doubt."}, "known_errors": ["This sort of step missed our check against measurements. Against 4 measured apparent activation energies, of silanes with silica's OH and of water with Al–CH₃, with zero-point terms added, r²SCAN+rVV10 was off by 0.27 eV on average (31% of their mean size), and too low in 2. On the same structures the error was 0.26 eV (30%) in HSE06-D3(BJ), 0.28 eV (33%) in rev-vdW-DF2, 0.48 eV (56%) in RPBE. Of 5 differences over 0.3 eV between those cases, r²SCAN+rVV10 had the right sign in 3, and was off by 0.45 eV (55%) on average. One reference was measured in supercritical CO₂, and one is our slope through two measured rates. No barrier of a metal precursor, or on a nitride, was checked. As a rough test of energies, one molecule's ligand exchanges in r²SCAN+rVV10 released this share of a whole cycle's measured heat, which includes the film's condensation: 72% for Al₂O₃.", "In 97 random steps of this kind, searched with one potential, a second search with twice the tries found a path more than 0.1 eV lower, or one with no barrier, in 16, where barriers averaged 0.9 eV. Three slower ones hadn't ended, and neither search can find a mechanism that wasn't among its routes.", "On our structures, mostly of non-metals, VASP's single points repeated 133 of r²SCAN+rVV10's barriers to 0.008 eV on average (1% of their mean size), and 159 reaction energies to 0.012 eV (1%). A finer k-mesh moved such values by under 0.01 eV on average (under 1%), and by 0.17 eV at most.", "Energies are electronic ones, extrapolated to no smearing, with no zero-point, thermal or entropy terms and no spin–orbit coupling. They hold for this slab and coverage, and the slab's size wasn't varied for this case."], "reacting_bonds": {"site_and_mechanism": "at an NH₂ bonded to one Si, with that group's own hydrogen", "bonds_to_form": ["H137–C169", "Zn160–N134"], "bonds_to_break": ["N134–H137", "Zn160–C169"]}, "outcome": "One saddle was found on the path.", "values": [{"quantity": "barrier", "definition": "The energy of the saddle less that of the adsorbed complex. The path itself starts 0.07 eV above the latter, and no barrier between those two was calculated.", "eV": {"r²SCAN+rVV10": 1.28, "CCSD(T) on a cluster": 1.4, "HSE06-D3(BJ)": 1.3, "rev-vdW-DF2": 1.24, "RPBE": 1.28, "ωB97M-V": 1.46}, "agreement": "The slab's 4 methods with dispersion span 0.22 eV, or 17% of r²SCAN+rVV10's value.", "zero_point_term_to_add_eV": {"r²SCAN+rVV10": -0.12}}, {"quantity": "saddle's energy from the gas", "definition": "The energy of the saddle less that of the reactants apart. It's negative where the saddle lies below the gas's level.", "eV": {"r²SCAN+rVV10": 0.53, "CCSD(T) on a cluster": 0.59, "HSE06-D3(BJ)": 0.53, "rev-vdW-DF2": 0.72, "RPBE": 1.67, "ωB97M-V": 0.7}, "agreement": "The slab's 4 methods with dispersion agree on the sign, and span 0.19 eV, or 36% of r²SCAN+rVV10's value. RPBE, without dispersion, has the same sign as r²SCAN+rVV10.", "zero_point_term_to_add_eV": {"r²SCAN+rVV10": -0.1}}, {"quantity": "reverse barrier", "definition": "The energy of the saddle less that of the path's end.", "eV": {"r²SCAN+rVV10": 1.78, "CCSD(T) on a cluster": 1.9, "HSE06-D3(BJ)": 1.78, "rev-vdW-DF2": 1.78, "RPBE": 1.95, "ωB97M-V": 1.93}, "agreement": "The slab's 4 methods with dispersion span 0.15 eV, or 8% of r²SCAN+rVV10's value.", "zero_point_term_to_add_eV": {"r²SCAN+rVV10": -0.15}}, {"quantity": "largest rise", "definition": "Each method's own largest rise from one state to a later one, between the reactants and the products, among the states that it calculated. In r²SCAN+rVV10 it's from the adsorbed complex to the saddle.", "eV": {"r²SCAN+rVV10": 1.28, "CCSD(T) on a cluster": 1.4, "HSE06-D3(BJ)": 1.3, "rev-vdW-DF2": 1.24, "RPBE": 1.67, "ωB97M-V": 1.46}, "agreement": "The slab's 4 methods with dispersion span 0.22 eV, or 17% of r²SCAN+rVV10's value.", "zero_point_term_to_add_eV": {"r²SCAN+rVV10": -0.12}}, {"quantity": "adsorption energy", "definition": "The energy of the adsorbed complex less that of the reactants apart. It's negative where the gas binds, before it reacts. Only places near the reacting sites were searched.", "eV": {"r²SCAN+rVV10": -0.75, "CCSD(T) on a cluster": -0.81, "HSE06-D3(BJ)": -0.77, "rev-vdW-DF2": -0.52, "RPBE": 0.39, "ωB97M-V": -0.75}, "agreement": "The slab's 4 methods with dispersion agree on the sign, and span 0.25 eV, or 33% of r²SCAN+rVV10's value. RPBE, without dispersion, has the opposite sign to r²SCAN+rVV10.", "zero_point_term_to_add_eV": {"r²SCAN+rVV10": 0.02}}, {"quantity": "reaction energy", "definition": "The energy of the products apart less that of the reactants apart. It's negative where the step releases energy. The surface after was relaxed from this path's end, and may not be in its lowest form.", "eV": {"r²SCAN+rVV10": -1.0, "CCSD(T) on a cluster": -1.03, "HSE06-D3(BJ)": -0.99, "rev-vdW-DF2": -0.85, "RPBE": -0.46, "ωB97M-V": -0.96}, "agreement": "The slab's 4 methods with dispersion agree on the sign, and span 0.15 eV, or 15% of r²SCAN+rVV10's value. RPBE, without dispersion, has the same sign as r²SCAN+rVV10.", "zero_point_term_to_add_eV": {"r²SCAN+rVV10": 0.02}}, {"quantity": "reaction energy to the lowest product found", "definition": "The same equation's energy, to the lowest product of a separate search over sites and conformers, which a learned potential proposed and DFT relaxed. No path to that product was calculated. This case's series take this value. Its route or site, before it relaxed: at an NH bonded to two Si, with that group's own hydrogen, from a start that also touches an NH₂ bonded to one Si. In it N101 is bonded to Si89, Si65 and Zn160; N134 is bonded to H137, H140, Si86 and Zn160; Zn160 is bonded to N101, C162 and N134. It's the lower of the two in r²SCAN+rVV10, but in RPBE the product of the plain reaction energy lies lower.", "eV": {"r²SCAN+rVV10": -1.33, "HSE06-D3(BJ)": -1.36, "rev-vdW-DF2": -1.03, "RPBE": -0.3, "ωB97M-V": -1.32}, "agreement": "The slab's 4 methods with dispersion agree on the sign, and span 0.33 eV, or 25% of r²SCAN+rVV10's value. RPBE, without dispersion, has the same sign as r²SCAN+rVV10."}, {"quantity": "reaction energy before anything leaves", "definition": "The energy of the path's end less that of the reactants apart.", "eV": {"r²SCAN+rVV10": -1.25, "CCSD(T) on a cluster": -1.32, "HSE06-D3(BJ)": -1.25, "rev-vdW-DF2": -1.06, "RPBE": -0.27, "ωB97M-V": -1.23}, "agreement": "The slab's 4 methods with dispersion agree on the sign, and span 0.19 eV, or 15% of r²SCAN+rVV10's value. RPBE, without dispersion, has the same sign as r²SCAN+rVV10.", "zero_point_term_to_add_eV": {"r²SCAN+rVV10": 0.05}}, {"quantity": "desorption energy of what leaves", "definition": "The energy of the products apart less that of the path's end. It includes the surface's relaxation afterwards, and no barrier to it was searched for.", "eV": {"r²SCAN+rVV10": 0.26, "CCSD(T) on a cluster": 0.29, "HSE06-D3(BJ)": 0.26, "rev-vdW-DF2": 0.21, "RPBE": -0.19, "ωB97M-V": 0.27}, "agreement": "The slab's 4 methods with dispersion agree on the sign, and span 0.06 eV, or 23% of r²SCAN+rVV10's value. RPBE, without dispersion, has the opposite sign to r²SCAN+rVV10.", "zero_point_term_to_add_eV": {"r²SCAN+rVV10": -0.03}}], "rate_constants": {"about": "log₁₀ of rates in s⁻¹ over one saddle at one site, by harmonic transition-state theory. Each takes its method's energies, and r²SCAN+rVV10's quantum vibrations of the atoms that the zero-point terms cover, with those under 50 cm⁻¹ raised to that. The spread is that of the methods with dispersion. It isn't the whole error, since tunnelling, other paths, anharmonic motion and the other atoms' entropy are left out. None is given where a barrier is too low for the theory, or from a molecule that the method binds by under 3kT. They haven't been checked against measurements, and aren't rates of growth or etching.", "tables": [{"of": "From the gas over the saddle. It's for a free site and an ideal gas at 1 Torr, and holds while adsorbed molecules mostly desorb again. None is given where they would mostly fill the site.", "rates": [{"celsius": 100, "log10_per_second": {"r²SCAN+rVV10": -6.1, "CCSD(T) on a cluster": -6.9, "HSE06-D3(BJ)": -6.0, "rev-vdW-DF2": -8.7, "RPBE": -21.5, "ωB97M-V": -8.4}, "spread_in_decades": 2.7}, {"celsius": 200, "log10_per_second": {"r²SCAN+rVV10": -4.8, "CCSD(T) on a cluster": -5.4, "HSE06-D3(BJ)": -4.7, "rev-vdW-DF2": -6.8, "RPBE": -16.9, "ωB97M-V": -6.6}, "spread_in_decades": 2.1}, {"celsius": 300, "log10_per_second": {"r²SCAN+rVV10": -3.9, "CCSD(T) on a cluster": -4.3, "HSE06-D3(BJ)": -3.8, "rev-vdW-DF2": -5.5, "RPBE": -13.9, "ωB97M-V": -5.3}, "spread_in_decades": 1.7}, {"celsius": 400, "log10_per_second": {"r²SCAN+rVV10": -3.2, "CCSD(T) on a cluster": -3.6, "HSE06-D3(BJ)": -3.1, "rev-vdW-DF2": -4.6, "RPBE": -11.7, "ωB97M-V": -4.4}, "spread_in_decades": 1.5}]}, {"of": "From the adsorbed complex over the saddle. The molecule can desorb instead, so this doesn't rank gases by how readily they react.", "rates": [{"celsius": 100, "log10_per_second": {"r²SCAN+rVV10": -3.2, "CCSD(T) on a cluster": -4.8, "HSE06-D3(BJ)": -3.4, "rev-vdW-DF2": -2.6, "RPBE": null, "ωB97M-V": -5.6}, "spread_in_decades": 3.0}, {"celsius": 200, "log10_per_second": {"r²SCAN+rVV10": 0.2, "CCSD(T) on a cluster": -1.1, "HSE06-D3(BJ)": 0.0, "rev-vdW-DF2": 0.6, "RPBE": null, "ωB97M-V": -1.7}, "spread_in_decades": 2.3}, {"celsius": 300, "log10_per_second": {"r²SCAN+rVV10": 2.3, "CCSD(T) on a cluster": 1.3, "HSE06-D3(BJ)": 2.2, "rev-vdW-DF2": 2.7, "RPBE": null, "ωB97M-V": 0.8}, "spread_in_decades": 1.9}, {"celsius": 400, "log10_per_second": {"r²SCAN+rVV10": 3.9, "CCSD(T) on a cluster": 3.0, "HSE06-D3(BJ)": 3.8, "rev-vdW-DF2": 4.2, "RPBE": null, "ωB97M-V": 2.5}, "spread_in_decades": 1.7}]}, {"of": "Backwards from the path's end over the saddle. The molecule can desorb instead, so this doesn't rank gases by how readily they react.", "rates": [{"celsius": 100, "log10_per_second": {"r²SCAN+rVV10": -10.4, "CCSD(T) on a cluster": -12.0, "HSE06-D3(BJ)": -10.3, "rev-vdW-DF2": -10.3, "RPBE": null, "ωB97M-V": -12.4}, "spread_in_decades": 2.1}, {"celsius": 200, "log10_per_second": {"r²SCAN+rVV10": -5.7, "CCSD(T) on a cluster": -7.0, "HSE06-D3(BJ)": -5.6, "rev-vdW-DF2": -5.6, "RPBE": null, "ωB97M-V": -7.3}, "spread_in_decades": 1.7}, {"celsius": 300, "log10_per_second": {"r²SCAN+rVV10": -2.6, "CCSD(T) on a cluster": -3.7, "HSE06-D3(BJ)": -2.6, "rev-vdW-DF2": -2.6, "RPBE": null, "ωB97M-V": -3.9}, "spread_in_decades": 1.3}, {"celsius": 400, "log10_per_second": {"r²SCAN+rVV10": -0.5, "CCSD(T) on a cluster": -1.4, "HSE06-D3(BJ)": -0.5, "rev-vdW-DF2": null, "RPBE": null, "ωB97M-V": -1.6}}]}]}, "states": {"about": "All of these are r²SCAN+rVV10's, unless a key names another method. An atom's number is its place in the cell, and a bonded neighbour is any atom within about 1.3 times the sum of the covalent radii, which at a saddle can be a mere contact. Energies count from the surface before the step, with any arriving gas far away. An imaginary wavenumber is from DFT's curvature along a direction that the optimiser's model gave, so its size is a lower limit. Stiff vibrations are the harmonic ones above 1300 cm⁻¹, of the atoms around the reacting bonds alone. A slab's gap and edges are those of the whole thin slab at its k-points, surface states and underside included, so they aren't the material's own. Where a molecule has no bound empty level, its LUMO is a state of its box. The dipole is the whole cell's, and is positive where its positive end is on top.", "in_order": [{"state": "the surface before the step", "is": "a minimum", "lengths_Å": {"N134–H137": 1.01}, "stiff_vibrations_per_cm": [1536, 3524, 3625], "bonded_neighbours_Å": {"N134": "H140 1.01, H137 1.01, Si86 1.73", "H137": "N134 1.01"}, "bader_charges_e": {"N134": -1.57, "H137": 0.36}, "gap_eV": {"r²SCAN+rVV10": 3.73, "HSE06-D3(BJ)": 4.21}, "band_edges_from_the_vacuum_eV": {"r²SCAN+rVV10": {"highest_filled": -4.25, "lowest_empty": -0.52}, "HSE06-D3(BJ)": {"highest_filled": -4.84, "lowest_empty": -0.63}}, "dipole_e_Å": 0.76}, {"state": "the arriving gas", "is": "a molecule of ZnC₄H₁₀", "lengths_Å": {"Zn160–C169": 1.93}, "bonded_neighbours_Å": {"Zn160": "C162 1.93, C169 1.93", "C169": "H174 1.10, H173 1.10, C168 1.53, Zn160 1.93"}, "bader_charges_e": {"Zn160": 0.78, "C169": -0.31}, "homo_lumo_gap_eV": {"r²SCAN+rVV10": 5.15, "HSE06-D3(BJ)": 5.59}}, {"state": "the adsorbed complex", "is": "a minimum off the path, the lowest that was found with the gas whole, which may lie at another site", "energy_eV": -0.75, "lengths_Å": {"Zn160–C169": 1.97, "Zn160–N143": 2.21, "Zn160–H147": 2.56}, "bonded_neighbours_Å": {"N143": "H147 1.02, H149 1.02, Si89 1.76, Zn160 2.21", "H147": "N143 1.02", "Zn160": "C162 1.97, C169 1.97, N143 2.21", "C169": "H173 1.09, H174 1.10, C168 1.54, Zn160 1.97"}, "bader_charges_e": {"N143": -1.52, "H147": 0.37, "Zn160": 0.84, "C169": -0.3, "sum over the atoms from the gas": -0.1}, "gap_eV": {"r²SCAN+rVV10": 4.0, "HSE06-D3(BJ)": 4.55}, "dipole_e_Å": 0.18, "other_bonds_since_the_reactants": "N143–Zn160 formed"}, {"state": "the path's start", "is": "a minimum", "energy_eV": -0.68, "lengths_Å": {"H137–C169": 2.78, "Zn160–N134": 2.22, "N134–H137": 1.02, "Zn160–C169": 1.99}}, {"state": "the saddle", "is": "a saddle", "energy_eV": 0.53, "lengths_Å": {"H137–C169": 1.48, "Zn160–N134": 2.0, "N134–H137": 1.29, "Zn160–C169": 2.29}, "angles_deg": {"N134–H137–C169": 164, "Zn160–C169–H137": 52, "H137–N134–Zn160": 62, "C169–Zn160–N134": 79}, "imaginary_wavenumber_per_cm": 1440, "bonded_neighbours_Å": {"N134": "H140 1.02, H137 1.29, Si86 1.73, Zn160 2.00", "H137": "N134 1.29, Zn160 1.80", "Zn160": "H137 1.80, C162 1.94, C169 2.29, N134 2.00", "C169": "H174 1.10, H173 1.10, C168 1.53, Zn160 2.29"}, "bader_charges_e": {"N134": -1.7, "H137": 0.38, "Zn160": 0.93, "C169": -0.36}, "gap_eV": {"r²SCAN+rVV10": 3.79, "HSE06-D3(BJ)": 4.32}, "dipole_e_Å": 0.47}, {"state": "the path's end", "is": "a minimum", "energy_eV": -1.25, "lengths_Å": {"H137–C169": 1.09, "Zn160–N134": 1.83, "N134–H137": 3.55, "Zn160–C169": 3.55}, "bonded_neighbours_Å": {"N134": "H140 1.01, Si86 1.71, Zn160 1.83", "H137": "C169 1.09", "Zn160": "N134 1.83, C162 1.93", "C169": "H173 1.09, H174 1.09, H137 1.09, C168 1.52"}, "bader_charges_e": {"N134": -1.73, "H137": -0.03, "Zn160": 0.92, "C169": 0.05}, "gap_eV": {"r²SCAN+rVV10": 3.71, "HSE06-D3(BJ)": 4.2}, "dipole_e_Å": 0.62}, {"state": "the surface after the step", "is": "a minimum", "lengths_Å": {"Zn160–N134": 1.82}, "bonded_neighbours_Å": {"N134": "H140 1.01, Si86 1.71, Zn160 1.82", "Zn160": "N134 1.82, C162 1.93"}, "bader_charges_e": {"N134": -1.73, "Zn160": 0.91}, "gap_eV": {"r²SCAN+rVV10": 3.7, "HSE06-D3(BJ)": 4.2}, "band_edges_from_the_vacuum_eV": {"r²SCAN+rVV10": {"highest_filled": -4.39, "lowest_empty": -0.69}, "HSE06-D3(BJ)": {"highest_filled": -4.98, "lowest_empty": -0.78}}, "dipole_e_Å": 0.64}, {"state": "the leaving gas", "is": "a molecule of C₂H₆", "lengths_Å": {"H137–C169": 1.09}, "bonded_neighbours_Å": {"H137": "C169 1.09", "C169": "H137 1.09, H174 1.09, H173 1.09, C168 1.52"}, "bader_charges_e": {"H137": -0.02, "C169": 0.06}, "homo_lumo_gap_eV": {"r²SCAN+rVV10": 8.37, "HSE06-D3(BJ)": 8.77}}]}, "structures": {"about": "Positions in Å of the reacting groups and the atoms that hold them, with the vacuum along +z. The slab is periodic in its plane, so two bonded atoms may be printed a cell apart. The minima and saddles are r²SCAN+rVV10's.", "the path's start": "Si86 1.53 9.82 13.00; N134 1.90 8.96 14.50; H137 2.84 8.57 14.49; H140 1.30 8.14 14.55; Zn160 2.19 10.12 16.36; C161 -0.79 10.41 16.91; C162 0.61 10.87 17.29; H163 -1.56 10.77 17.60; H164 -1.08 10.75 15.91; H165 -0.86 9.31 16.91; H166 0.81 10.60 18.33; H167 0.65 11.97 17.30; C168 4.38 8.20 16.74; C169 4.10 9.70 16.69; H170 4.23 7.70 15.77; H171 5.41 7.96 17.03; H172 3.73 7.69 17.45; H173 4.38 10.15 17.66; H174 4.76 10.18 15.96", "the saddle": "Si86 1.53 9.80 13.02; N134 1.94 8.97 14.48; H137 2.91 9.24 15.28; H140 1.70 7.99 14.46; Zn160 1.52 9.99 16.16; C161 -1.15 10.79 17.16; C162 0.36 10.88 17.42; H163 -1.73 11.34 17.91; H164 -1.42 11.19 16.18; H165 -1.49 9.75 17.19; H166 0.60 10.46 18.41; H167 0.67 11.93 17.49; C168 4.12 8.06 16.76; C169 3.73 9.51 16.48; H170 4.35 7.53 15.83; H171 4.99 7.96 17.41; H172 3.30 7.51 17.23; H173 3.56 10.03 17.44; H174 4.56 10.06 16.02", "the path's end": "Si86 1.53 9.78 13.03; N134 2.06 9.05 14.48; H137 4.75 9.72 16.70; H140 1.81 8.09 14.66; Zn160 2.12 10.34 15.77; C161 0.89 11.67 18.04; C162 2.17 11.63 17.21; H163 0.95 12.41 18.85; H164 0.01 11.93 17.44; H165 0.67 10.71 18.51; H166 3.03 11.39 17.85; H167 2.38 12.62 16.80; C168 4.22 7.62 16.89; C169 4.93 8.87 17.37; H170 4.52 7.37 15.87; H171 4.45 6.76 17.53; H172 3.14 7.74 16.89; H173 4.59 9.17 18.37; H174 6.01 8.73 17.43"}, "run_times": ["search for the step's paths with the learned potential PET-MAD and D3(BJ) (174 atoms): 6,328 s on 16 vCPUs (Intel Xeon).", "first guesses at the step's saddles with the learned potential PET-MAD and D3(BJ) (174 atoms): 605 s on 16 vCPUs (AMD EPYC).", "searches for saddles and their ends with a learned potential, and not DFT, 3 runs (174 atoms): 55 to 215 s each on one shared H100.", "turning groups about their bonds, with no energies: 2 s on 4 vCPUs (AMD EPYC).", "relaxations with a learned potential, and not DFT, 2 runs (166 to 174 atoms): 39 to 59 s each on one shared H100.", "checks of the proposed structures with the learned potential PET-MAD and D3(BJ), 2 runs (174 atoms): 59 to 398 s each on 8 vCPUs (AMD EPYC).", "r²SCAN+rVV10 relaxation in our DFT code, with the learned potential PET-MAD choosing the steps, 10 runs (159 to 174 atoms): 34 to 85 s each on 16 vCPUs (AMD EPYC, Intel Xeon).", "r²SCAN+rVV10 single point in our DFT code, with a search for lower electronic states, 13 runs (159 to 174 atoms): 48 to 106 s each on 16 vCPUs (AMD EPYC).", "r²SCAN+rVV10 relaxation of a molecule in our DFT code, with the learned potential PET-MAD choosing the steps, 3 runs (8 to 15 atoms): 26 to 33 s each on 8 vCPUs (AMD EPYC).", "r²SCAN+rVV10 single point of a molecule in our DFT code, with a search for lower electronic states, 3 runs (8 to 15 atoms): 21 to 30 s each on 8 vCPUs (AMD EPYC).", "r²SCAN+rVV10 search for saddles and their ends in our DFT code, with the learned potential PET-MAD choosing the steps (174 atoms): 1,580 s on 16 vCPUs (AMD EPYC).", "search for the lowest product with the learned potential PET-MAD and D3(BJ) (174 atoms): 605 s on 16 vCPUs (Intel Xeon).", "rev-vdW-DF2 single point in our DFT code, with a search for lower electronic states, 2 runs (159 to 166 atoms): 31 to 59 s each on 16 vCPUs (AMD EPYC).", "RPBE single point in our DFT code, with a search for lower electronic states, 2 runs (159 to 166 atoms): 21 to 44 s each on 16 vCPUs (AMD EPYC).", "HSE06-D3(BJ) single point in our DFT code, with a search for lower electronic states, 2 runs (159 to 166 atoms): 15 to 18 s each on one H200.", "ωB97M-V single point in our DFT code, with a search for lower electronic states, 2 runs (159 to 166 atoms): 23 to 32 s each on one H200.", "rev-vdW-DF2 single point of a molecule in our DFT code, with a search for lower electronic states, 2 runs (8 to 15 atoms): 16 to 25 s each on 8 vCPUs (Intel Xeon).", "RPBE single point of a molecule in our DFT code, with a search for lower electronic states, 2 runs (8 to 15 atoms): 8 to 13 s each on 8 vCPUs (Intel Xeon).", "HSE06-D3(BJ) single point of a molecule in our DFT code, with a search for lower electronic states, 2 runs (8 to 15 atoms): 18 to 45 s each on 8 vCPUs (Intel Xeon).", "ωB97M-V single point of a molecule in our DFT code, with a search for lower electronic states, 2 runs (8 to 15 atoms): 52 to 111 s each on 8 vCPUs (Intel Xeon).", "rev-vdW-DF2 single points on 4 structures in our DFT code, with a search for lower electronic states (174 atoms): 218 s on 16 vCPUs (AMD EPYC).", "RPBE single points on 4 structures in our DFT code, with a search for lower electronic states (174 atoms): 164 s on 16 vCPUs (AMD EPYC).", "HSE06-D3(BJ) single points on 4 structures in our DFT code, with a search for lower electronic states (174 atoms): 54 s on one H200.", "ωB97M-V single points on 4 structures in our DFT code, with a search for lower electronic states (174 atoms): 112 s on one H200.", "r²SCAN+rVV10 force constants by finite differences in our DFT code, 5 runs (159 to 174 atoms): 237 to 2,813 s each on 16 vCPUs (AMD EPYC, Intel Xeon).", "r²SCAN+rVV10 force constants by finite differences in our DFT code, 2 runs (8 to 15 atoms): 127 to 472 s each on 8 vCPUs (AMD EPYC, Intel Xeon).", "single points of a molecule or a capped cluster in HSE06-D3(BJ), ωB97M-V, r²SCAN+rVV10, in a triple-zeta basis, in our DFT code, 7 runs (8 to 29 atoms): 4 to 39 s each on 8 vCPUs (AMD EPYC, Intel Xeon).", "CCSD(T) of a molecule or a capped cluster in a triple-zeta basis, with MP2 in a quadruple-zeta one, in our DFT code, 3 runs (8 to 15 atoms): 12 to 80 s each on 8 vCPUs (AMD EPYC, Intel Xeon).", "CCSD(T) of a molecule or a capped cluster in a triple-zeta basis, with MP2 in a quadruple-zeta one, in our DFT code, 3 runs (29 atoms): 182 to 201 s each on 32 vCPUs (AMD EPYC).", "CCSD(T) of a molecule or a capped cluster in a triple-zeta basis, with MP2 in a quadruple-zeta one, in our DFT code (21 atoms): 152 s on 16 vCPUs (AMD EPYC)."]}